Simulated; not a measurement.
{"formula": "BaAg2Sn2", "space_group": "I4/mmm", "property": "surface energy and work function", "of": {"face": "(1 0 1)", "terminations": ["Ba, with Ag at 1.12 Å beneath it as cut", "Ag, with Sn at 0.56 Å beneath it as cut"]}, "method": {"name": "r²SCAN on a slab", "program": "dft", "known_error": "In our r²SCAN tests, work functions were 0.2 eV too low on average and up to 0.7 (37 faces of 16 crystals), and five elements' mean surface energies within 21% of measurement; compounds' are untested."}, "notes": ["The surface stress is rough: in our test on one face of a metal, it went from 0.8 to 1.9 N/m with the mesh and the thickness.", "The cut breaks 13.2 Ba–Ag (3.76 Å), 13.2 Ba–Sn (3.72 Å), 6.6 Ag–Ag (3.43 Å) and 6.6 Ag–Sn (2.82 Å) bonds per nm², for the two new faces together.", "The slab's two sides differ, so its energy and stress are their means, and any pair of numbers is in the order of the terminations.", "The slab is bare and stoichiometric. A learned potential (PET-OMat) chose its cut and starting positions, from which r²SCAN relaxed it, with its middle held. A reconstruction may have been missed, and no other thickness was tried.", "The values leave out spin–orbit coupling."], "caution": "The crystal's structure or ground state is in some doubt; see the notes after the results.", "structure": {"cell": {"a": 4.85, "c": 11.504}, "sites": [["Ba", "2a", 0, 0, 0], ["Ag", "4d", 0, 0.5, 0.25], ["Sn", "4e", 0, 0, 0.3746]], "relaxed_in": "r²SCAN", "starting_structure": "a measured one from the Crystallography Open Database", "slab": {"atoms": 20, "thickness_A": 17.9, "surface_cell": {"a": 4.85, "b": 6.7, "gamma": 111.2}}}, "values": {"mean_surface_energy_J_per_m2": 0.75, "work_function_eV": [1.92, 4.6], "mean_tensile_surface_stress_averaged_over_directions_N_per_m": 0.6, "outer_atoms_move_out_from_slab_middle_A": [{"Ba": -0.27}, {"Ag": -0.49}]}, "ground_state": {"method": "r²SCAN", "program": "dft", "energy_above_hull_meV_per_atom": 0, "magnetic_order": "none"}, "notes_on_the_results": {"notes": ["Another cut of this face gives 0.7 J/m².", "The remaining notes are on the crystal's structure and ground state.", "Learned potentials relaxed some other structures of this formula and put them higher, and DFT didn't calculate them, so one may still be lower."]}, "run_times": {"this_property": ["The learned potential PET-OMat, first guess at the structure, which DFT may not use (5 atoms): 8 s on 4 vCPUs (AMD EPYC).", "The learned potential PET-OMat, screening and relaxations of candidate slabs, 3 runs (at most 112 atoms): from 41 s (1 face) to 4.1 min (13 faces) on 16 vCPUs, summing to 5.5 min.", "r²SCAN relaxation in a fixed cell, 5 runs (cell with vacuum): from 58 s (20 atoms, 64 k-points, 4 steps) to 96 s (40 atoms, 24 k-points, 5 steps) on 16 vCPUs (AMD EPYC), summing to 6.4 min.", "r²SCAN single point, 8 runs: from 22 s (10 atoms, 768 k-points) to 1.7 min (40 atoms, 54 k-points, cell with vacuum) on 16 vCPUs (AMD EPYC), summing to 8.6 min.", "r²SCAN single point, 2 runs (5 atoms): 80 s (2,160 k-points) and 92 s (1,584 k-points) on 4 vCPUs (AMD EPYC).", "Together these used 5.7 vCPU-hours.", "These runs were for 5 cuts of its faces together."]}}